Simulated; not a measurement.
{"formula": "CsSm(CO3)2", "space_group": "C2/c", "property": "point defect", "of": {"defect": "N on O's site", "site": ["O", "8f", 0.0855, 0.3811, 0.0971]}, "method": {"name": "HSE06 supercell at one k-point, with the atoms held where r²SCAN left them after a search in PBEsol, and corrected for its size, with a higher spin's energy counted from its closed shell's by a second code", "program": "VASP 6.6.1, with our DFT code for the band gap and the permittivities, our DFT code for the energy of a higher spin against its closed shell, and pydefect 0.10.1 for the correction", "known_error": "Only two deep acceptors' levels were checked, which were 0.06 and 0.13 eV deeper than measured. None of those checks against measurement had a state whose energy was counted from its closed shell's by a second code, as one is here."}, "notes": ["The remaining notes are on the crystal's structure and ground state.", "Sm is calculated as trivalent, with its 4f electrons held in the core, so their moment and levels are left out. Its PAW file is pslibrary's, regenerated with an added f projector that was set by agreement with VASP.", "Sm's empty 4f level may really lie below the conduction band, and narrow the gap.", "The gap in r²SCAN is usually too narrow, unless a real 4f level lies inside it."], "caution": "Some of these results are doubtful; see the notes after them.", "structure": {"cell": {"a": 9.132, "b": 9.396, "c": 7.411, "beta": 111.13}, "sites": [["Cs", "4e", 0, 0.1, 0.25], ["Sm", "4e", 0, 0.5951, 0.25], ["C", "8f", 0.2207, 0.3739, 0.2401], ["O", "8f", 0.0855, 0.3811, 0.0971], ["O", "8f", 0.1779, 0.2202, 0.753], ["O", "8f", 0.2438, 0.4671, 0.3742]], "relaxed_in": "r²SCAN", "starting_structure": "a calculated one from the Alexandria database"}, "values": {"host_band_gap_eV": 6.05, "stable_charges": [1, 0, -1], "transition_levels": [{"charges": "+1/0", "above_valence_band_eV": null, "below_conduction_band_eV": null}, {"charges": "0/-1", "above_valence_band_eV": 2.7, "below_conduction_band_eV": 3.34}]}, "ground_state": {"method": "r²SCAN", "program": "our DFT code", "energy_above_hull_meV_per_atom": 13, "magnetic_order_without_4f_moments": "none"}, "notes_on_the_results": {"notes": ["Charges from +1 to −1 were calculated, in a supercell of 80 atoms whose images lie 9.5 Å apart. There, at one mean-value k-point, away from Γ, VASP relaxed eleven defect structures with PBEsol, and then, with r²SCAN, the best at each charge that the defect held. A relaxation stops, often at its first step in the second functional, once it is predicted to gain under 4 meV more in the first or 8 meV in the second, and that gain is counted. One that runs out of steps may have up to 50 meV left. The size correction (after Kumagai and Oba) uses a static permittivity of 7.7 to 8.0 by axis. Of three sites it is on the one that is lowest at a charge of −1, by 0.15 and 0.41 eV in PBEsol. Its other charges were started only there, and on another site its levels may differ.", "VASP then ran HSE06 on three of the defect's structures and on the perfect cell, with the atoms held. Those are the states that were stable in r²SCAN or might become so, and the hybrid hasn't tested any other charge. The valence-band top is the perfect cell's highest level, moved by r²SCAN's step from its k-point to the true top, and the gap of 6.0 eV is HSE06's by our DFT code. The 4f electrons of Sm are held in the core, so any band edge, level or trapping that they would bring is left out.", "As the Fermi level rises through the gap, the defect's charge goes from +1 to 0, then −1. (0/−1) lies 2.70 eV above the valence-band top and 3.34 eV below the conduction-band bottom.", "At a charge of −1, it has 1 C at 1.31 Å, where O had 1 C at 1.31 Å. At a charge of 0, with one unpaired electron and 73% of the atoms' spin on one N, it has 1 C at 1.31 Å, where O had 1 C at 1.31 Å. At a charge of +1, with two unpaired electrons and 73% of the atoms' spin on one N, it has 1 C at 1.38 Å, where O had 1 C at 1.31 Å, and lies 0.4 Å off the site.", "Where a closed shell's last filled and first empty orbitals lay close in energy and were at least partly localised, our DFT code relaxed it in r²SCAN both without spin and as a triplet. For the charge of +1, where they lay 0.21 eV apart, the triplet was then relaxed in VASP too, and there it lies 0.36 eV lower than the closed shell, and so takes its place. Our DFT code then ran HSE06 on both spins, each held at its own structure in r²SCAN. The higher spin's energy is VASP's for the closed shell plus our DFT code's difference, and its atoms' spins are our DFT code's, by Hirshfeld's partition. In HSE06 the triplet at +1 is 0.72 eV lower than the closed shell, and takes its place. No state with opposed spins and no net moment was sought.", "At a charge of +1, HSE06 leaves a force of 1.1 eV/Å, net of any in the perfect cell, on an atom, so that state might gain up to some tenths of an eV by relaxing.", "Each charge's spin was chosen at a k-point that splits degenerate levels, and in PBEsol unless another came close there or a triplet was run as above, so a higher one may be the true one. Only the nearest neighbours are listed, so longer bonds may be left out.", "In the study in r²SCAN, the last hole at a charge of +1 is bound hardly more deeply, if at all, than one that traps itself in the perfect crystal, which gains 0.92 eV with its self-interaction avoided. So it may belong or pass to the host, and that charge may not be stable. HSE06 often makes so wide a gap too narrow, by a few tenths of an eV or, in the widest, by over 2 eV, so levels may lie further from one edge or both than is given, and one just inside the true gap may be missed.", "With two or more holes, this defect may have a lower structure than the search found, since the atoms around it can then bond or move in more ways than were tried. So the values that this is likeliest to change aren't given, and the others are for the structures that were found.", "The remaining notes are on the crystal's structure and ground state.", "The crystal lies 13 meV per atom above another structure of this formula, one built by analogy with a form of CsPrC₂O₆, in space group P-1."]}, "run_times": {"this_property": ["Our DFT code, r²SCAN single point (20 atoms, 36 k-points): 16 s on 4 vCPUs (Intel Xeon).", "Our DFT code, HSE06 single point with band energies (20 atoms, 18 k-points, bands at 1 k-point): 37 s on 16 vCPUs (AMD EPYC).", "Our DFT code, r²SCAN single point with band energies (20 atoms, 63 k-points, bands at 4 k-points): 33 s on 4 vCPUs (Intel Xeon).", "Our DFT code, r²SCAN DFPT Γ-point phonons, permittivity and Born charges with their ground state (20 atoms, 36 k-points): 3.6 min on 16 vCPUs (AMD EPYC).", "pydefect, finite-size charge corrections, 15 runs: 2 to 4 s each on 4 vCPUs, summing to 41 s.", "Our DFT code, r²SCAN relaxation of a supercell's atoms, to compare its spins, 2 runs (80 atoms, 1 k-point): 89 s (3 steps) and 8.2 min (spin-polarised, 6 steps) on 4 vCPUs (Intel Xeon).", "Our DFT code, HSE06 single point of a supercell, to compare its spins, 2 runs (80 atoms, 1 k-point): 6.8 min and 9.0 min (spin-polarised) on 4 vCPUs (Intel Xeon).", "Its runs, timed or not, include those on the perfect crystal, and the semilocal search for the defect's structures."]}}